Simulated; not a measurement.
{"formula": "GeSe", "space_group": "Pnma", "property": "a dopant's or impurity's charge states, levels and formation energy", "of": {"defect": "interstitial Pt"}, "series": ["Guests between the atoms in GeSe (Pnma)", "Pt between the atoms in different crystals"], "results": {"r²SCAN+rVV10": {"method": {"name": "r²SCAN+rVV10 supercell at one k-point, searched from several starting structures in PBEsol, corrected for its size, and set against HSE06's band edges", "program": "VASP 6.6.1 for the supercells and the alignment of the band edges, and our DFT code for the host's permittivities, gap in HSE06 and competing phases, with our own scripts for the search, the relaxations and the size correction", "known_error": "As it's run here, against 10 measured levels of interstitials (all in Si or Ge), this method was 0.08 eV off on average, or 7% of the gap (18% at worst), where guessing mid-gap is 27% off. Any that it didn't find in the gap (2) count as at its edge. That passed our mark. As it's run here, against 33 measured levels of 4d and 5d metals on a site (21 in Si or Ge), this method was 0.18 eV off on average, or 14% of the gap (35% at worst), and mostly too high, where guessing mid-gap is 26% off. Any that it didn't find in the gap (5) count as at its edge. That passed our mark. The tests of the method as it's run here weren't blind: the calculation, and our rules for which values count, were refined after results on those cases had been seen, though nothing was fitted to them. Formation energies were checked only for 8 interstitial 3d metals in Si, and were 0.43 eV (16%) from measured ones on average, and mostly too low.", "formation_energies": "They are VASP's, and aren't shifted to our DFT code's, since no repeat in that code gave one. Only one of the host's elements is set by our DFT code's formation energy of the host. VASP's PAW files here are lighter, and on 247 binary compounds such files' formation energies differed from our DFT code's by 2% on average, but by up to 0.6 eV an ion in oxides."}, "values": {"stable_charges": null, "transition_levels": null, "formation_energy_with_fermi_level_at_valence_band_top_eV": null, "formation_energy_with_fermi_level_in_mid_gap_eV": null}}, "HSE06": {"method": {"name": "HSE06 supercell at one k-point, with the atoms relaxed from where r²SCAN+rVV10 left them after a search in PBEsol, and corrected for its size", "program": "Our DFT code, after the semilocal runs in VASP 6.6.1, with our own scripts for the search, the relaxations and the size correction", "known_error": "As it's run here, against 9 measured levels of interstitials (all in Si or Ge), this method was 0.13 eV off on average, or 12% of the gap (28% at worst), where guessing mid-gap is 26% off. Any that it didn't find in the gap (2) count as at its edge. That missed our pass mark, since it lacked over a fifth of the levels. It gave no value for 1 more. As it's run here, against 33 measured levels of 4d and 5d metals on a site (21 in Si or Ge), this method was 0.12 eV off on average, or 10% of the gap (32% at worst), and mostly too high, where guessing mid-gap is 26% off. Any that it didn't find in the gap (6) count as at its edge. That passed our mark. The tests of the method as it's run here weren't blind: the calculation, and our rules for which values count, were refined after results on those cases had been seen, though nothing was fitted to them."}, "values": {"stable_charges": null, "transition_levels": null}}, "DD-RSH-CAM": {"method": {"name": "DD-RSH-CAM supercell at one k-point, with the atoms relaxed from where r²SCAN+rVV10 left them after a search in PBEsol, and corrected for its size", "program": "Our DFT code, after the semilocal runs in VASP 6.6.1, with our own scripts for the search, the relaxations and the size correction", "known_error": "As it's run here, against 9 measured levels of interstitials (all in Si or Ge), this method was 0.23 eV off on average, or 20% of the gap (54% at worst), and mostly too high, where guessing mid-gap is 26% off. Any that it didn't find in the gap (2) count as at its edge. That missed our pass mark, since it lacked over a fifth of the levels. It gave no value for 1 more. As it's run here, against 31 measured levels of 4d and 5d metals on a site (21 in Si or Ge), this method was 0.17 eV off on average, or 13% of the gap (32% at worst), and mostly too high, where guessing mid-gap is 25% off. Any that it didn't find in the gap (6) count as at its edge. That passed our mark. It gave no value for 2 more. The tests of the method as it's run here weren't blind: the calculation, and our rules for which values count, were refined after results on those cases had been seen, though nothing was fitted to them."}, "values": {"stable_charges": null, "transition_levels": null}}}, "explaining_quantities": {"about": "These are for the first supercell, and the charges that came out stable, except those whose energy is only an estimate. Each functional relaxes from the last one's structure, and stops once it's predicted to gain under 8 meV more (16 in r²SCAN, after its first step), so distances may be a few hundredths of an Å off its own minimum, or still the last one's. One k-point can split bonds that should be equal, by as much as 6% for a soft centre in a narrow gap, and so a splitting of that size doesn't show a real distortion. A guest's move off its site may be false too. Orbitals are Kohn–Sham ones at the supercell's one k-point, which misses the band edges, and count from that functional's own valence-band top with no correction for the cell's charge, so they aren't transition levels. The nearest atoms needn't all be bonded.", "host_band_edges_on_r²SCAN+rVV10's_structure_with_the_mean_potentials_aligned": {"r²SCAN+rVV10": {"valence_band_top_eV": 0.0, "conduction_band_bottom_eV": 1.02}, "HSE06": {"valence_band_top_eV": -0.15}}, "r²SCAN+rVV10": {"moments_and_shares": "within VASP's atomic spheres", "by_charge": {"+2": {"is_settled": false, "nearest_atoms_Å": {"Ge": [2.42, 2.53], "Se": [2.54, 2.59, 2.96]}, "largest_move_of_a_host_atom_Å": 0.89, "the_cell's_moment_μB": 0, "highest_filled_orbital": {"eV": -0.22, "percent_on_the_guest": 17}, "lowest_empty_orbital": {"eV": 0.75, "percent_on_the_guest": 23}}, "0": {"is_settled": false, "nearest_atoms_Å": {"Ge": [2.44, 2.47]}, "largest_move_of_a_host_atom_Å": 0.59, "the_cell's_moment_μB": 0, "highest_filled_orbital": {"eV": 0.03, "percent_on_the_guest": 9}, "lowest_empty_orbital": {"percent_on_the_guest": 10}}}}, "HSE06": {"moments_and_shares": "Hirshfeld's and Voronoi's, in our DFT code", "by_charge": {"+2": {"is_settled": false, "nearest_atoms_Å": {"Ge": [2.43, 2.55], "Se": [2.5, 2.57, 2.97]}, "largest_move_of_a_host_atom_Å": 0.86, "the_cell's_moment_μB": 0, "highest_filled_orbital": {"eV": -0.25, "percent_on_the_guest": 11}, "lowest_empty_orbital": {"eV": 1.17, "percent_on_the_guest": 15}}, "0": {"is_settled": false, "nearest_atoms_Å": {"Ge": [2.45, 2.48]}, "largest_move_of_a_host_atom_Å": 0.62, "the_cell's_moment_μB": 0, "highest_filled_orbital": {"eV": 0.06, "percent_on_the_guest": 7}, "lowest_empty_orbital": {"eV": 1.55, "percent_on_the_guest": 6}}}}, "DD-RSH-CAM": {"moments_and_shares": "Hirshfeld's and Voronoi's, in our DFT code", "by_charge": {"+2": {"is_settled": false, "nearest_atoms_Å": {"Ge": [2.44, 2.55], "Se": [2.51, 2.59, 2.99]}, "largest_move_of_a_host_atom_Å": 0.87, "the_cell's_moment_μB": 0, "highest_filled_orbital": {"eV": -0.25, "percent_on_the_guest": 8}, "lowest_empty_orbital": {"eV": 1.14, "percent_on_the_guest": 14}}, "0": {"is_settled": false, "nearest_atoms_Å": {"Ge": [2.45, 2.48]}, "largest_move_of_a_host_atom_Å": 0.62, "the_cell's_moment_μB": 0, "highest_filled_orbital": {"eV": 0.07, "percent_on_the_guest": 6}, "lowest_empty_orbital": {"eV": 1.52, "percent_on_the_guest": 5}}}}}, "structure": {"host": {"relaxed_in": "r²SCAN+rVV10", "relaxed_by": "our DFT code", "cell": {"a": 10.967, "b": 3.797, "c": 4.549}, "sites": [["Ge", "4c", 0.1245, 0.25, 0.1161], ["Se", "4c", 0.3517, 0.25, 0.9891]], "starting_structure": "a measured one from the Crystallography Open Database"}, "defect_in_r²SCAN+rVV10": {"supercell_vectors_Å": [[0.0, -3.797, -9.098], [0.0, -11.391, 0.0], [-10.967, 0.0, -4.549]], "the_16_nearest_atoms_from_the_guest_by_charge_Å": {"+2, not settled": [["Ge", -1.65, 0.14, 1.73], ["Ge", 1.68, 1.73, 0.16], ["Ge", 1.14, -2.06, 0.92], ["Se", 1.97, 0.09, -1.6], ["Se", -1.57, -1.62, -1.27], ["Se", -1.71, 2.03, -1.31], ["Ge", -1.35, 0.22, -3.05], ["Se", 1.61, 0.03, 3.43], ["Se", -3.94, 0.13, 0.92], ["Se", -1.78, -1.76, 3.26], ["Ge", -1.43, -3.62, 1.53], ["Se", 1.55, -3.76, -1.05], ["Se", 3.66, -1.76, 1.05], ["Se", -1.75, 2.05, 3.24], ["Se", 1.69, 3.8, -1.12], ["Ge", 1.37, 1.8, -3.79]], "0, not settled": [["Se", 1.53, -0.04, -1.83], ["Ge", -1.69, 0.02, 1.69], ["Ge", 1.0, 2.11, 0.72], ["Ge", 0.99, -2.14, 0.74], ["Se", -1.95, -1.85, -1.41], ["Se", -1.91, 1.93, -1.39], ["Ge", -1.6, 0.06, -3.09], ["Se", 1.48, -0.11, 3.38], ["Se", 3.5, -1.85, 0.96], ["Se", 3.48, 1.87, 1.08], ["Se", -4.02, 0.01, 0.89], ["Se", -1.89, 1.95, 3.2], ["Se", 1.47, 3.71, -1.28], ["Se", -1.91, -1.89, 3.22], ["Se", 1.43, -3.81, -1.25], ["Ge", -1.54, -3.76, 1.49]]}}}, "notes": {"on all the methods": ["Charges from +4 to 0 were calculated, in a supercell of 48 atoms whose images lie 9.9 Å apart. There, at one mean-value k-point, away from Γ, VASP relaxed 23 defect structures with PBEsol, and then, with r²SCAN+rVV10, the best at each charge that the defect held. A relaxation stops, often at its first step in the second functional, once it is predicted to gain under 4 meV more in the first or 8 meV in the second (16 after its first step), and that gain is counted. One that runs out of steps may have up to 50 meV left. The size correction (after Kumagai and Oba) uses a static permittivity of 17 to 22 by axis.", "Only its likeliest places were calculated, so a lower one may have been missed.", "A guest that takes a host atom's site, and leaves that atom between the others, can count as this defect too, but the search often misses such forms. The values aren't compared with those of the two as separate defects, which may cost less.", "Only the nearest neighbours are listed, so longer bonds may be left out.", "Every value leaves out spin–orbit coupling, which in r²SCAN+rVV10 narrows the host's gap by 0.02 eV (2%). It is strong in the 5d shell of Pt, so any level or spin that involves that shell is less sure.", "The host was relaxed with its symmetry kept. On a coarser k-mesh that both codes took, VASP's gap with the supercell's PAW files differs from our DFT code's in HSE06 by −0.004 eV (−0.3%), and in DD-RSH-CAM by +0.037 eV (+2.8%).", "DD-RSH-CAM's share of exact exchange comes from the electronic permittivity in r²SCAN, and wasn't made self-consistent. Fitted to the screening in the random-phase approximation on r²SCAN's bands, its inverse range is 1.23 Å⁻¹.", "The search can miss a lower structure. In the quickest 59 settled defects of a random sample, twelve further random starting structures at each charge that they held lowered the least energy at some Fermi level by over 0.1 eV in 8, in r²SCAN's first supercell, and by up to 1.3 eV (26% of that gap). This record's search had no such random structures.", "These energies are the first supercell's alone, at one k-point. ", "To scale any error here, 0.1 eV is 7.4% of this crystal's gap in HSE06. The tests and other runs of ours that the methods' notes cite mostly used earlier builds of the programs."], "on r²SCAN+rVV10": ["The band edges are HSE06's, by our DFT code, 1.4 eV apart, with the top placed by VASP. Aligned by the mean electrostatic potential, HSE06's valence-band top lies 0.15 eV below r²SCAN+rVV10's, and its conduction-band bottom 0.19 eV above r²SCAN+rVV10's, whose gap is 1.02 eV with the supercell's settings. Unless it is said below, a deep level stays put while those edges move, so its depth changes by that edge's shift.", "The defect's levels aren't settled, since at a charge of +4 and +3 a rearrangement reached the far half of the cell. Started from the same rearrangement, the perfect supercell gains nothing that matters in PBEsol, so the rearrangement is the defect's own, and reaches too far for this cell.", "The study goes on without counting those runs of the defect, so none of the numbers below is settled. As the Fermi level rises through the gap, the defect's charge goes from +2 to 0. (+2/0) lies 0.26 eV above the valence-band top and 1.09 eV below the conduction-band bottom. It takes more than one electron at once (negative U), and there the charge +1 lies 0.13 eV higher.", "These energies put the crystal 12 meV per atom above its competing phases of other formulas, which is within the functional's error, so it is taken as level with them, which narrows the chemical potentials' range or fixes them.", "At a charge of +2 the defect can capture an electron from the conduction-band bottom, which frees 0.96 eV. Its luminescence isn't settled, since its levels aren't, so these numbers are only for information. The atoms then move, by 5.9 amu^½ Å in mass-weighted distance, and give 0.33 eV to phonons, so the emission peaks at 0.63 eV. Of that relaxation, 0.04 eV is the correction for the cell's size, mostly for the ions' polarisation beyond it. The motion and its forces are only those within the cell. By the forces that set off that motion, the phonons' mean energy is 15 meV, and so the Huang–Rhys factor is 22. That makes the band 0.17 eV wide at half its height in the cold, and 0.31 eV at 300 K. The two states' parabolas cross 0.30 eV up, which is the classical barrier to capture without light. Any error in HSE06's gap passes into these energies. This capture is at the level (+2/+1), 0.39 eV above the valence-band top and 0.96 eV below the conduction-band bottom. That isn't among the levels above, since the state at a charge of +1 misses being stable by 0.13 eV where it comes nearest. In that state, with one unpaired electron and 51% of the atoms' spin on one Pt, one Ge and one Se, it has 3 Ge at 2.38 to 2.47 Å and 2 Se at 2.51 to 2.73 Å, and one Ge atom has moved 0.7 Å away from it.", "At a charge of +4 and +3 at least one starting structure didn't settle, or moved atoms too far out for this cell, and is left out. Where Pt has a partly filled d or f shell, its levels are less sure, since r²SCAN misplaces such a shell. No run was made at a negative charge, since the search stops where PBEsol shows no level of the defect's own for more electrons, so such a state isn't ruled out. That near the valence-band top, and at so high a charge, (+2/0) may not lie in the gap at all, given the error of the correction for the cell's size.", "These further numbers aren't settled. States at a charge of +4 and +3 aren't counted, since a rearrangement reached the far half of the cell. If they are counted, then by r²SCAN+rVV10's own states, at +4, +3, +2, +1 and 0, the uncounted state at a charge of +4 misses being stable by 0.50 eV, and the uncounted state at a charge of +3 misses being stable by 0.24 eV.", "The chemical potentials rest on energies at 0 K in r²SCAN+rVV10, by our DFT code, of the elements, the host and any competing phases, each relaxed within its symmetry and searched for lower magnetic states in small cells. Those phases were picked from lists of known and predicted crystals by earlier calculations and learned potentials' estimates, so one may have been missed. Unmeasured cells that seem to be only the host with a little of the guest weren't counted."], "on HSE06": ["The defect's levels aren't settled, since at a charge of +4 and +3 a rearrangement reached the far half of the cell. Started from the same rearrangement, the perfect supercell gains nothing that matters in PBEsol, so the rearrangement is the defect's own, and reaches too far for this cell. The study goes on without counting those runs of the defect, so none of the numbers below is settled.", "Our DFT code then relaxed the perfect cell and seven of the defect's structures in HSE06, on the same lattice but without dispersion forces. The perfect cell's atoms moved by up to 0.01 Å, which gained 0.01 eV, and the defect's structures were given the same moves beforehand. The valence-band top and the gap of 1.37 eV are HSE06's by our DFT code for the crystal's own cell, whose atoms were relaxed likewise, but on a k-mesh and with its symmetry kept. That widened the gap by 0.01 eV.", "At each structure's end our DFT code searched for a lower electronic state, with the net spin free. The atoms were held in that search, so it can miss a state that is lower only once they have moved. For the states that count it found none more than 0.03 eV lower.", "As the Fermi level rises through the gap, the defect's charge goes from +2 to 0. (+2/0) lies 0.35 eV above the valence-band top and 1.02 eV below the conduction-band bottom. It takes more than one electron at once (negative U), and there the charge +1 lies 0.15 eV higher.", "Counting from the valence-band top, the study from r²SCAN+rVV10's energies, in HSE06's gap of 1.36 eV on r²SCAN's structure, has (+2/0) at 0.26 eV.", "At a charge of +2, it has 3 Ge at 2.40 to 2.55 Å and 2 Se at 2.50 to 2.57 Å, and one Ge atom has moved 0.9 Å away from it.", "The defect's own relaxation in HSE06 gained 0.04 eV at +4, 0.03 eV at +3, 0.04 eV at +2, 0.04 eV at +1 and 0.02 eV at 0.", "At a charge of +2 the defect can capture an electron from the conduction-band bottom, which frees 0.86 eV. Its luminescence isn't settled, since its levels aren't, so these numbers are only for information. The atoms then move, by 6.0 amu^½ Å in mass-weighted distance, and give 0.33 eV to phonons, so the emission peaks at 0.53 eV. Of that relaxation, 0.03 eV is the correction for the cell's size, mostly for the ions' polarisation beyond it. The motion and its forces are only those within the cell. By the forces that set off that motion, the phonons' mean energy is 16 meV, and so the Huang–Rhys factor is 21. That makes the band 0.17 eV wide at half its height in the cold, and 0.31 eV at 300 K. The two states' parabolas cross 0.21 eV up, which is the classical barrier to capture without light. Any error in HSE06's gap passes into these energies. This capture is at the level (+2/+1), 0.50 eV above the valence-band top and 0.86 eV below the conduction-band bottom. That isn't among the levels above, since the state at a charge of +1 misses being stable by 0.15 eV where it comes nearest.", "At a charge of +4 and +3 at least one starting structure didn't settle, or moved atoms too far out for this cell, and is left out. Where Pt has a partly filled d or f shell, its levels are less sure, since its starting structures and spins come from semilocal functionals, and a hybrid too can misplace such a shell. No run was made at a negative charge, since the search stops where PBEsol shows no level of the defect's own for more electrons, so such a state isn't ruled out.", "These further numbers aren't settled. States at a charge of +4 and +3 aren't counted, since a rearrangement reached the far half of the cell before the hybrid's own relaxation. If they are counted, then by HSE06's own states, at +4, +3, +2, +1 and 0, the uncounted state at a charge of +4 misses being stable by 0.44 eV, and the uncounted state at a charge of +3 misses being stable by 0.22 eV."], "on DD-RSH-CAM": ["The defect's levels aren't settled, since at a charge of +4 and +3 a rearrangement reached the far half of the cell. Started from the same rearrangement, the perfect supercell gains nothing that matters in PBEsol, so the rearrangement is the defect's own, and reaches too far for this cell. The study goes on without counting those runs of the defect, so none of the numbers below is settled.", "Our DFT code then relaxed the perfect cell and seven of the defect's structures in DD-RSH-CAM, on the same lattice but without dispersion forces. The perfect cell's atoms moved by up to 0.01 Å, which gained 0.01 eV, and the defect's structures were given the same moves beforehand. The valence-band top and the gap of 1.31 eV are DD-RSH-CAM's by our DFT code for the crystal's own cell, whose atoms were relaxed likewise, but on a k-mesh and with its symmetry kept. That hardly changed the gap. DD-RSH-CAM's share of exact exchange falls from 100% at short range to 8% at long range, which is the inverse of the crystal's electronic permittivity, and is half way between at 0.4 Å.", "At each structure's end our DFT code searched for a lower electronic state, with the net spin free. The atoms were held in that search, so it can miss a state that is lower only once they have moved. For the states that count it found none more than 0.03 eV lower.", "As the Fermi level rises through the gap, the defect's charge goes from +2 to 0. (+2/0) lies 0.35 eV above the valence-band top and 0.96 eV below the conduction-band bottom. It takes more than one electron at once (negative U), and there the charge +1 lies 0.13 eV higher.", "Counting from the valence-band top, the study from r²SCAN+rVV10's energies, in HSE06's gap of 1.4 eV, has (+2/0) at 0.26 eV. That puts (+2/0) 1.09 eV below HSE06's conduction-band bottom.", "The defect's own relaxation in DD-RSH-CAM gained 0.03 eV at +4, 0.02 eV at +3, 0.04 eV at +2, 0.04 eV at +1 and 0.02 eV at 0.", "At a charge of +2 the defect can capture an electron from the conduction-band bottom, which frees 0.84 eV. Its luminescence isn't settled, since its levels aren't, so these numbers are only for information. The atoms then move, by 5.9 amu^½ Å in mass-weighted distance, and give 0.30 eV to phonons, so the emission peaks at 0.53 eV. Of that relaxation, 0.03 eV is the correction for the cell's size, mostly for the ions' polarisation beyond it. The motion and its forces are only those within the cell. By the forces that set off that motion, the phonons' mean energy is 15 meV, and so the Huang–Rhys factor is 20. That makes the band 0.16 eV wide at half its height in the cold, and 0.30 eV at 300 K. The two states' parabolas cross 0.23 eV up, which is the classical barrier to capture without light. Any error in DD-RSH-CAM's gap passes into these energies. This capture is at the level (+2/+1), 0.47 eV above the valence-band top and 0.84 eV below the conduction-band bottom. That isn't among the levels above, since the state at a charge of +1 misses being stable by 0.13 eV where it comes nearest.", "At a charge of +4 and +3 at least one starting structure didn't settle, or moved atoms too far out for this cell, and is left out. Where Pt has a partly filled d or f shell, its levels are less sure, since its starting structures and spins come from semilocal functionals, and a hybrid too can misplace such a shell. No run was made at a negative charge, since the search stops where PBEsol shows no level of the defect's own for more electrons, so such a state isn't ruled out.", "These further numbers aren't settled. States at a charge of +4 and +3 aren't counted, since a rearrangement reached the far half of the cell before the hybrid's own relaxation. If they are counted, then by DD-RSH-CAM's own states, at +4, +3, +2, +1 and 0, the uncounted state at a charge of +4 misses being stable by 0.46 eV, and the uncounted state at a charge of +3 misses being stable by 0.22 eV."]}, "run_times": ["HSE06 single point, with a search for lower states, in our DFT code, 2 runs (48 to 49 atoms): 153 to 206 s each on 8 vCPUs (AMD EPYC).", "HSE06 relaxation, with a search for lower states, in our DFT code, 8 runs (48 to 49 atoms): 234 to 568 s each on 8 vCPUs (AMD EPYC, Intel Xeon).", "HSE06 band edges of the host in our DFT code, 2 runs (8 atoms): 10 to 13 s each on 16 vCPUs (AMD EPYC).", "HSE06 relaxation of the host's own cell in our DFT code (8 atoms): 38 s on 8 vCPUs (Intel Xeon).", "DD-RSH-CAM single point, with a search for lower states, in our DFT code, 2 runs (48 to 49 atoms): 207 to 744 s each on 8 vCPUs (AMD EPYC, Intel Xeon).", "DD-RSH-CAM relaxation, with a search for lower states, in our DFT code, 8 runs (48 to 49 atoms): 141 to 1,639 s each on 8 vCPUs (AMD EPYC, Intel Xeon).", "DD-RSH-CAM band edges of the host in our DFT code, 2 runs (8 atoms): 14 to 18 s each on 16 vCPUs (AMD EPYC).", "DD-RSH-CAM relaxation of the host's own cell in our DFT code (8 atoms): 96 s on 8 vCPUs (Intel Xeon)."]}